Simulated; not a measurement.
{"formula": "Cs2MgGe3Se8", "space_group": "P2_12_12_1", "property": "relaxed structure and ground state", "method": {"name": "vdW-DF3-opt2", "program": "VASP 6.6.1", "in_general": "The crystal is relaxed with density functional theory in VASP, a plane-wave PAW code, using vdW-DF3-opt2, a nonlocal van der Waals functional, with spin. DFT starts from a learned potential's guess (PET-MAD or PET-OMat) where that lies near the starting structure, and from the starting structure too where the guess goes far. A few collinear magnetic orders are tried wherever a moment survives, and the relaxation keeps the starting symmetry unless such an order lowers it. All this is at 0 K, for perfectly ordered crystals, without zero-point energy, spin–orbit coupling or a Hubbard U. VASP gives the energies, forces and stresses, and our own optimiser moves the atoms and the cell, with the stress corrected for the finite cutoff."}, "structure": {"cell": {"a": 7.653, "b": 12.434, "c": 17.877}, "sites": [["Cs", "4a", 0.2285, 0.185, 0.3468], ["Cs", "4a", 0.2425, 0.1192, 0.9481], ["Mg", "4a", 0.0149, 0.0023, 0.6528], ["Ge", "4a", 0.0107, 0.5258, 0.3462], ["Ge", "4a", 0.2372, 0.5531, 0.6767], ["Ge", "4a", 0.2419, 0.5656, 0.0169], ["Se", "4a", -0.0077, 0.3956, 0.4491], ["Se", "4a", 0.0131, 0.9085, 0.264], ["Se", "4a", 0.0113, 0.1277, 0.7681], ["Se", "4a", 0.0192, 0.1271, 0.5364], ["Se", "4a", 0.2205, 0.364, 0.6422], ["Se", "4a", 0.2364, 0.1377, 0.1503], ["Se", "4a", 0.2347, 0.3764, 0.0502], ["Se", "4a", 0.2389, 0.3671, 0.8413]], "relaxed_in": "vdW-DF3-opt2", "starting_structure": "a measured one from the Crystallography Open Database", "before_relaxation": {"space_group": "P2_12_12_1", "cell": {"a": 7.663, "b": 12.724, "c": 17.772}, "sites": [["Cs", "4a", 0.2306, 0.1874, 0.3483], ["Cs", "4a", 0.2442, 0.1261, 0.9462], ["Mg", "4a", 0.0193, 0.001, 0.6524], ["Ge", "4a", 0.0168, 0.5255, 0.3467], ["Ge", "4a", 0.235, 0.5501, 0.6776], ["Ge", "4a", 0.2399, 0.56, 0.017], ["Se", "4a", 0, 0.4027, 0.4497], ["Se", "4a", 0.0038, 0.9127, 0.2622], ["Se", "4a", 0.0089, 0.1212, 0.7677], ["Se", "4a", 0.0154, 0.1207, 0.5353], ["Se", "4a", 0.221, 0.3694, 0.6402], ["Se", "4a", 0.2285, 0.1313, 0.1501], ["Se", "4a", 0.2341, 0.3796, 0.053], ["Se", "4a", 0.2365, 0.3719, 0.8435]]}}, "values": {"volume_Å3_per_atom": 30.38, "density_g_per_cm3": 4.45, "formation_energy_eV_per_atom": -0.711, "band_gap_eV": 1.25, "least_direct_gap_eV": 1.25, "magnetic_order": "none"}, "measured": ["Measured at an unlisted temperature: a = 7.663 Å, b = 12.724 Å and c = 17.772 Å (Morris et al., Chemistry of Materials, 2013; COD 4001805). The relaxed volume is 1.8% smaller. In the measured cell, the relaxed fractional coordinates put every atom within 0.11 Å of its measured place."], "notes_on_the_results": {"notes": ["Relaxed Cs₂MgGe₃Se₈: space group P2_12_12_1, 56 atoms in the primitive cell, 30.38 Å³ per atom, 4.45 g/cm³", "Neighbours: Cs1 has 10 Se at 3.56 to 4.29 Å and 1 Cs at 4.20 Å [1 more Se at 4.59 Å]. Cs2 has 9 Se at 3.62 to 3.90 Å. Mg has 4 Se (1 at 2.57, 2 at 2.58 and 1 at 2.60 Å) [MgSe₄ tetrahedron, angles 97 to 116°]. Ge1, Ge2 and Ge3 have 4 Se at 2.33 to 2.46 Å [GeSe₄ tetrahedron, angles 97 to 117°]. Se1 has 2 Ge at 2.42 and 2.45 Å (101° apart) and 3 Cs (1 at 3.67, 1 at 3.79 and 1 at 4.29 Å). Se2 and Se7 have 2 Ge at 2.41 to 2.46 Å (83 to 100° apart) and 3 Cs at 3.68 to 4.09 Å. Se3 and Se6 have 1 Ge at 2.33 to 2.35 Å, 1 Mg at 2.58 Å and 2 Cs at 3.56 to 3.79 Å. Se4 has 1 Ge at 2.34 Å, 1 Mg at 2.60 Å and 3 Cs (1 at 3.82, 1 at 3.84 and 1 at 3.90 Å). Se5 has 2 Ge at 2.42 and 2.43 Å (83° apart) and 2 Cs at 3.82 and 3.94 Å. Se8 has 1 Ge at 2.34 Å, 1 Mg at 2.57 Å and 1 Cs at 3.63 Å. The shortest Ge–Ge distance is 3.22 Å and Mg–Ge 3.66 Å.", "Formation energy: −0.711 eV per atom, from bcc Cs (space group Im-3m), hcp Mg (space group P6_3/mmc), Ge (space group Fd-3m) and trigonal Se (space group P3_121).", "Magnetism: no moments survive from a start with parallel spins.", "Band gap (vdW-DF3-opt2): 1.25 eV, direct, at Γ."]}, "run_times": {"this_calculation": ["The learned potential PET-MAD, first guess at the structure, which DFT may not use (56 atoms): 18 s on 4 vCPUs (AMD EPYC).", "VASP, vdW-DF3-opt2 single point, 2 runs (56 atoms): 12 min (4 k-points, spin-polarised, light settings) and 26 min (12 k-points) on 32 vCPUs (AMD EPYC).", "The learned potential PET-OMat, finite-difference Hessian to precondition DFT's relaxation (56 atoms): 16 s on 4 vCPUs (Intel Xeon).", "VASP, vdW-DF3-opt2 relaxation (56 atoms, 4 k-points, 7 steps): 34 min on 32 vCPUs (AMD EPYC).", "VASP, vdW-DF3-opt2 single point with band energies (56 atoms, 8 k-points, bands at 44 k-points): 77 min on 32 vCPUs (AMD EPYC).", "Together these used 79 vCPU-hours."]}}